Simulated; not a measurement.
{"title": "Selective deposition: MoO₂Cl₂ [dichlorodioxomolybdenum] on a layer of the inhibitor Hthd [2,2,6,6-tetramethyl-3,5-heptanedione (enol)] on amorphous SiO₂ with 4.1 OH per nm²", "layer": {"each_molecule_binds_by": "Hthd + OH* → C₁₁H₁₉O₂* + H₂O", "molecules_in_the_full_cell": 2, "molecules_per_nm2": 1.4, "note": "The layer is taken as given here, whether or not it would form and last at a process's temperature."}, "notation": "A star marks what is bound to the surface, and an inhibitor's group is written as its formula in square brackets.", "series": [{"series": "Selective deposition: MoO₂Cl₂ [dichlorodioxomolybdenum] on a layer of Hthd [2,2,6,6-tetramethyl-3,5-heptanedione (enol)] on each surface", "what_changes": "the surface"}, {"series": "Selective deposition: each precursor on a layer of Hthd [2,2,6,6-tetramethyl-3,5-heptanedione (enol)] on amorphous SiO₂ with 4.1 OH per nm²", "what_changes": "the precursor"}, {"series": "Selective deposition: MoO₂Cl₂ [dichlorodioxomolybdenum] on a layer of each inhibitor on amorphous SiO₂ with 4.1 OH per nm²", "what_changes": "the inhibitor"}], "method": {"slab": "The slab was cut from a glass that the learned potential PET-MAD-S 1.6 quenched from the melt, and that r²SCAN+rVV10 relaxed to zero stress. Its lower part is held, and the cut bonds there are capped with H or OH. That potential chose which silanols to condense, and annealed the top, and r²SCAN+rVV10 then chose among several forms. Learned potentials proposed the layer's packing. For this record DFT relaxed all but the 34 held atoms of the slab's 161 (Si₂₉C₂₂H₄₈O₆₂), in a periodic cell of 12.05 by 12.04 Å at 91° (1.45 nm²) that is 27.5 Å high. Those atoms and that height are the full layer's.", "dft": "Plane-wave PAW DFT in our DFT code, with a cutoff of 540 eV (around which the plane waves fade out), the Γ point alone, Gaussian smearing of 0.01 eV and a dipole correction. Each gas is one molecule in a box, at the same cutoff. Structures were converged on r²SCAN+rVV10's own forces, to 0.05 eV/Å, or at worst 0.1, unless a doubt says otherwise, by our optimiser, in which a learned potential only chooses the next point. Each energy is then a single point with a search for lower electronic states, magnetic ones included. The values in HSE06-D3(BJ), optB88-vdW, rev-vdW-DF2 and ωB97M-V are such single points on r²SCAN+rVV10's structures, and not those methods' own minima or saddles. VASP 6.6.1 repeated r²SCAN+rVV10's single points, with its own PAW datasets and a cutoff of 600 eV.", "search": "The structures were proposed by the potential PET-MAD (PET-MAD-S 1.6, learned from r²SCAN without spin), with D3(BJ) added. For binding, the whole precursor was dropped on the layer from up to 32 starts, and the lowest were briefly annealed with the layer. A reaction's own start counts as bound too, unless the potential's way in to it has a hump that would hinder it. A lower start behind such a hump is noted, or listed as a reaction if it binds by over 1.8 eV. Each search's energies count from the lowest, in DFT, of a few forms of the layer alone, among them any lower one that it had itself made. These reactions were searched, unless a note says otherwise: up to three sorts with the face itself, at the roomiest places that the layer leaves, and the likeliest of a few sorts of attack on the inhibitor. For each, the precursor was lowered into the layer from up to 32 starts, held with its bonds half made, and annealed. The lowest structures were climbed to saddles, or scanned along those bonds. Where the top was low, the precursor was also drawn back out by stages, to look for a higher point on its way in. DFT then converged the best path's top and its products, but didn't follow the path between them. A saddle has a negative curvature in DFT along the reacting bonds, and may have soft unstable motions besides. Where none was reached, the top is a structure that springs held, without the springs' energy, which can lie above or below the true saddle. Where the way in has a top too, the values are for the one whose free energy at 500 K is estimated to be higher, and each rate takes whichever is higher by its own method and temperature. A second learned potential also annealed some of the best structures, and its structure is used where DFT found that clearly lower. A lower pose or path, or another reaction altogether, may exist.", "states": "All of these are r²SCAN+rVV10's, unless a key names another method. An atom's number is its place in the cell, and a bonded neighbour is any atom within about 1.3 times the sum of the covalent radii, which at a saddle can be a mere contact. Energies count from the surface before the step, with any arriving gas far away. A slab's gap and edges are those of the whole thin slab at its k-points, surface states and underside included, so they aren't the material's own. The dipole is the whole cell's, and is positive where its positive end is on top. The room above a site is the mean distance to the inhibitors' nearest heavy atom from points 1.5, 3 and 4.5 Å above it, each counted up to 6 Å. Positions are those of the precursor and the atoms that hold it, with the vacuum along +z.", "rates": "Rates are by transition-state theory, from each named method's energies on r²SCAN+rVV10's structures, with a value for each temperature. The spread is the range of the methods' logarithms. rev-vdW-DF2 and optB88-vdW are close kin, so their agreement shows little. Gases are ideal, with their translation, rigid rotation, symmetry number and spin. Calculated vibrations are r²SCAN+rVV10's harmonic ones, of the whole molecule and of the surface's light atoms that it engages. A small imaginary one counts as real, and any under 50 cm⁻¹ is raised to that. Estimated vibrations come from a rule of ours, which turns a gas's rigid motions into soft vibrations and is fitted to calculated ones, so their prefactors are only typical ones. On 919 calculated states, most of them outside that fit, it misses the free energy's thermal part by 12% on average (about 13-fold in a rate at 280 °C), and by far more with bulky ligands, so it's shifted to match a like calculated state where there is one. Every site is taken to cover 0.2 nm², to match the calculated one, to ignore its neighbours and to trap each molecule that strikes it while it's empty. Desorption follows from that by detailed balance. “At once” marks a constant over kT/h, about 10¹³ s⁻¹, where this theory fails and no spread is given. A reaction's rate is how fast an unreacted site is converted for good, if that were its only reaction. A product can fall back until its by-product leaves, or until a further step uses it up, which is assumed to take a second. Only the time that a site spends unreacted is counted, so a rate can exceed that step's. The rate includes the wait for a molecule, so it can't exceed the collisions, and methods that all reach that limit may still differ on the barrier. Tunnelling, other conformers and a weakly bound molecule's free gliding are left out, so the spread isn't the whole error. These are single steps on an ideal face, and not rates of growth."}, "known_errors": ["This method's transition states missed our check against measurements: r²SCAN+rVV10 put 18 of 19, mostly of small molecules on silicon and metals, lower against the gas than experiments do, and was off by 0.38 eV on average (76% of their mean size, or 3.7 decades in a rate at 250 °C), and rev-vdW-DF2 by 0.30 eV (59%). A second check judged r²SCAN+rVV10's mean errors by pass marks that we fixed beforehand. Its measurements are mostly of small molecules, and its desorptions mostly of weakly bound ones, near 200 K. The 55 free-energy barriers to desorption from metals were 22% off, mostly too high, which passes, but is no better than guessing one value for all (rev-vdW-DF2 was 30% off, mostly too low, and misses). Without Au and Ag r²SCAN+rVV10's error is 32%, which would miss. The 31 on bare oxides and graphite were 18% off, which passes (rev-vdW-DF2 was 29% off, and misses). The 20 prefactors of desorption were 1.5 decades off, mostly too high, which only just passes, but is no better than guessing one value for all. The 16 free-energy barriers to a first reaction on metals were 26% off, mostly too low, which misses (rev-vdW-DF2 was 26% off, mostly too low, and misses). The 14 free-energy barriers to a layer's decomposition on metals were 51% off, mostly too high, which misses, and is no better than guessing one value for all (rev-vdW-DF2 was 50% off, and misses). The worst was four times too high, in a perfect layer that left its fragments no free site, and 3 more layers gave no value. The 10 chances that a precursor reacts at a collision were 4.2 decades off, too high in 8, which misses, and is no better than guessing one value for all (rev-vdW-DF2 was 4.0 decades off, too high in 8, and misses). About half of those references are our estimates from the dose that saturates a face, whereas the calculation is for its best site. The 12 chances that H₂ or CH₄ reacts at a collision with a metal were 1.6 decades off, too high in 12, which passes (rev-vdW-DF2 was 1.0 decades off, too high in 10, and passes). The 43 full layers' densities were 27% off, which misses. On metals the outcome was right for 42 of 43 molecules that react on heating, and 18 of 27 that leave whole, which misses. Another 5 of its slowest cases hadn't ended. No rate was checked for a precursor of Mo, Ru or Hf, on a native oxide, or for any precursor on a layer.", "The layer is one packing in a small periodic cell, on an ideal slab, and a missing molecule repeats in every cell. A real layer has a range of gaps, and boundaries and dirt, and can spread aside to make room. A co-reactant can also change it, as by hydrolysing a silane's remaining ligands. So these numbers don't say whether a real film grows. No barrier in a layer has been checked against a measurement.", "Forty cases on layers were searched again, from another seed and with twice the effort. In r²SCAN+rVV10, 76 bound states moved by 0.06 eV on average (5% of the binding), and three were lower by 0.2 to 0.9 eV. 126 reactions' tops moved by 0.15 eV (13% of their mean distance from the gas's level): 12 were lower by 0.2 to 1.3 eV, and 14 higher by 0.2 to 1.0. So the fastest rate at 250 °C moved over a hundredfold on 17 of 75 faces. Both searches share their potentials and their rules for sites, and can miss the same path.", "Outside the rates, energies are electronic ones, extrapolated to no smearing, with no zero-point, thermal or entropy terms and no spin–orbit coupling. They hold for this slab and coverage, and the slab's size wasn't varied for this case.", "These are calculated steps on ideal slabs, and no forecast of whether or where a film grows, even where the methods agree. A rule that we built on such steps called 22 of 50 published cases of selective deposition rightly (44%), where always saying “no selectivity” gets 25.", "The SiO₂ slab isn't in its lowest form. The values here count from the slab as it was prepared, unless they say otherwise."], "doubts": ["This is one patch of 1.5 nm² of one glass, whose sites differ from each other and from other patches'. It has strained small rings, and hollows about 5 Å deep."], "on_the_full_layer": {"the_layer_alone": {"room_above_the_roomiest_site_Å": 3.7, "gap_eV": {"r²SCAN+rVV10": 3.52, "HSE06-D3(BJ)": 4.46}, "band_edges_from_the_vacuum_eV": {"r²SCAN+rVV10": {"highest_filled": -5.94, "lowest_empty": -2.42}, "HSE06-D3(BJ)": {"highest_filled": -6.48, "lowest_empty": -2.01}}, "dipole_e_Å": 0.62}, "binding": {"value": {"quantity": "adsorption energy of the whole precursor, which is negative where it binds", "eV": {"r²SCAN+rVV10": -0.62, "HSE06-D3(BJ)": -0.71, "optB88-vdW": -0.68, "rev-vdW-DF2": -0.42, "ωB97M-V": -0.74, "r²SCAN+rVV10 in VASP": -0.64}, "agreement": "The slab's 5 methods with dispersion agree on the sign, and span 0.32 eV, or 52% of r²SCAN+rVV10's value."}, "held_by": "bonding of its Mo to the face's O", "shortest_distances_Å": {"its Mo to the face's O": 2.31}, "height_of_its_Mo_above_the_undisturbed_layer's_highest_heavy_atom_Å": -2.3, "bader_charge_of_the_bound_molecule_e": -0.09, "notes_on_the_results": {"doubts": ["The search met a form of the layer that lies 0.32 eV below the one that it was given, and its energies count from that."]}}, "reactions": [{"sort": "exchange of its Cl with the face's O–H", "equation": "O–H* + MoO₂Cl₂ → O–MoO₂Cl* + HCl", "outcome": "DFT converged a saddle, which in the learned potential leads from the whole precursor to the products. On the way in between the inhibitors, the potential found no hump that lay above both its own top of the reaction and a level 1.1 eV under the gas.", "values": [{"quantity": "energy of the saddle, from the layer and the gas apart", "eV": {"r²SCAN+rVV10": 0.18, "HSE06-D3(BJ)": 0.16, "optB88-vdW": 0.13, "rev-vdW-DF2": 0.38, "ωB97M-V": 0.16, "r²SCAN+rVV10 in VASP": 0.17}, "agreement": "The slab's 5 methods with dispersion agree on the sign, and span 0.25 eV, or 139% of r²SCAN+rVV10's value."}, {"quantity": "barrier, from the bound precursor to the saddle", "eV": {"r²SCAN+rVV10": 0.8, "HSE06-D3(BJ)": 0.87, "optB88-vdW": 0.81, "rev-vdW-DF2": 0.8, "ωB97M-V": 0.9, "r²SCAN+rVV10 in VASP": 0.8}, "agreement": "The slab's 5 methods with dispersion span 0.10 eV, or 12% of r²SCAN+rVV10's value."}, {"quantity": "reaction energy with all the products on the surface, from the layer and the gas apart", "eV": {"r²SCAN+rVV10": -0.14, "HSE06-D3(BJ)": -0.21, "optB88-vdW": -0.24, "rev-vdW-DF2": 0.05, "ωB97M-V": -0.22, "r²SCAN+rVV10 in VASP": -0.15}, "agreement": "The slab's 5 methods with dispersion disagree on the sign, and span 0.29 eV, or 207% of r²SCAN+rVV10's value."}, {"quantity": "reaction energy with its last product in the gas, from the layer and the gas apart", "eV": {"r²SCAN+rVV10": 0.22, "HSE06-D3(BJ)": 0.05, "optB88-vdW": 0.1, "rev-vdW-DF2": 0.28, "ωB97M-V": 0.13, "r²SCAN+rVV10 in VASP": 0.21}, "agreement": "The slab's 5 methods with dispersion agree on the sign, and span 0.23 eV, or 105% of r²SCAN+rVV10's value."}], "states": [{"state": "the reaction's top", "energy_eV": 0.18, "lengths_Å": {"H95–Cl165": 1.53, "Mo162–O94": 2.02, "O94–H95": 1.24, "Mo162–Cl165": 2.94}, "height_of_its_Mo_above_the_undisturbed_layer's_highest_heavy_atom_Å": -3.1, "bonded_neighbours_Å": {"O94": "H95 1.24, Si74 1.67, Mo162 2.02", "H95": "O94 1.24, Cl165 1.53", "Mo162": "O163 1.67, O164 1.68, O94 2.02, Cl166 2.26, Cl165 2.94", "Cl165": "H95 1.53, Mo162 2.94"}, "bader_charges_e": {"O94": -1.38, "H95": 0.53, "Mo162": 2.56, "Cl165": -0.6}, "gap_eV": {"r²SCAN+rVV10": 2.31, "HSE06-D3(BJ)": 3.33}, "dipole_e_Å": 0.24}, {"state": "the products on the surface", "energy_eV": -0.14, "lengths_Å": {"H95–Cl165": 1.32, "Mo162–O94": 1.87, "O94–H95": 2.98, "Mo162–Cl165": 3.45}, "height_of_its_Mo_above_the_undisturbed_layer's_highest_heavy_atom_Å": -2.9, "bonded_neighbours_Å": {"O94": "Si74 1.64, Mo162 1.87", "H95": "Cl165 1.32", "Mo162": "O164 1.68, O163 1.68, O94 1.87, Cl166 2.27", "Cl165": "H95 1.32"}, "bader_charges_e": {"O94": -1.35, "H95": 0.39, "Mo162": 2.58, "Cl165": -0.42}, "gap_eV": {"r²SCAN+rVV10": 2.98, "HSE06-D3(BJ)": 3.78}, "dipole_e_Å": 0.39}, {"state": "the surface without what leaves", "energy_eV": 0.22, "lengths_Å": {"Mo162–O94": 1.86}, "height_of_its_Mo_above_the_undisturbed_layer's_highest_heavy_atom_Å": -2.7, "bonded_neighbours_Å": {"O94": "Si74 1.65, Mo162 1.86", "Mo162": "O164 1.68, O163 1.69, O94 1.86, Cl166 2.26"}, "bader_charges_e": {"O94": -1.35, "Mo162": 2.59}, "gap_eV": {"r²SCAN+rVV10": 2.58, "HSE06-D3(BJ)": 3.43}, "dipole_e_Å": 0.51}], "positions_Å": {"the reaction's top": "Si74 7.36 1.98 14.72; O94 7.13 2.82 16.15; H95 8.07 2.63 16.92; Mo162 5.86 1.87 17.39; O163 4.42 2.14 16.60; O164 5.70 2.77 18.80; Cl165 8.71 1.90 18.09; Cl166 5.82 -0.30 18.03"}, "notes_on_the_results": {"doubts": ["The search met a form of the layer that lies 0.32 eV below the one that it was given, and its energies count from that."]}}, {"sort": "an attack at the O that anchors the inhibitor, with a ligand going to the face's Si", "equation": "[C₁₁H₁₉O₂]* + MoO₂Cl₂ → Cl* + [C₁₁H₁₉O₂]MoO₂Cl*", "outcome": "Its products didn't keep their bonds as DFT relaxed them."}], "rates": {"celsius": [250, 400, 550], "gas_pressure_Pa": 10, "log10_collisions_with_a_site_per_second": [4.2, 4.2, 4.1], "the_whole_molecule": {"vibrations": "estimated", "entropy_of_adsorption_J_per_mol_K_at_400_C_and_1_bar": -184, "desorption": {"log10_prefactor_per_second_at_400_C": 17.6, "arrhenius_activation_energy_eV_at_400_C": {"r²SCAN+rVV10": 0.61, "optB88-vdW": 0.67, "HSE06-D3(BJ)": 0.7, "ωB97M-V": 0.73}, "log10_rate_constant_per_second": {"r²SCAN+rVV10": [11.6, 13.0, "at once"], "rev-vdW-DF2": ["at once", "at once", "at once"], "optB88-vdW": [11.1, 12.6, "at once"], "HSE06-D3(BJ)": [10.8, 12.3, "at once"], "ωB97M-V": [10.5, 12.1, 13.0]}}, "log10_share_of_sites_taken_if_it_did_not_react": {"r²SCAN+rVV10": [-7.4, -8.8, -9.7], "rev-vdW-DF2": [-9.4, -10.4, -10.9], "optB88-vdW": [-6.9, -8.4, -9.3], "HSE06-D3(BJ)": [-6.6, -8.1, -9.1], "ωB97M-V": [-6.2, -7.9, -8.9], "spread": [3.2, 2.5, 2.0]}}, "reactions": [{"equation": "O–H* + MoO₂Cl₂ → O–MoO₂Cl* + HCl", "vibrations": "calculated and estimated", "over_its_transition_state_from_the_bound_molecule": {"log10_prefactor_per_second_at_400_C": 13.2, "arrhenius_activation_energy_eV_at_400_C": {"r²SCAN+rVV10": 0.81, "rev-vdW-DF2": 0.8, "optB88-vdW": 0.81, "HSE06-D3(BJ)": 0.88, "ωB97M-V": 0.91}, "log10_rate_constant_per_second": {"r²SCAN+rVV10": [5.5, 7.2, 8.3], "rev-vdW-DF2": [5.5, 7.2, 8.3], "optB88-vdW": [5.4, 7.2, 8.3], "HSE06-D3(BJ)": [4.8, 6.7, 7.9], "ωB97M-V": [4.5, 6.4, 7.7], "spread": [1.0, 0.8, 0.6]}}, "log10_reverse_rate_constant_per_second": {"r²SCAN+rVV10": [9.7, 10.5, 11.0], "rev-vdW-DF2": [9.6, 10.4, 10.9], "optB88-vdW": [9.3, 10.1, 10.7], "HSE06-D3(BJ)": [9.3, 10.1, 10.7], "ωB97M-V": [9.1, 10.0, 10.6], "spread": [0.6, 0.5, 0.4]}, "desorption_of_its_by_product": {"log10_prefactor_per_second_at_400_C": 15.3, "arrhenius_activation_energy_eV_at_400_C": {"r²SCAN+rVV10": 0.34, "optB88-vdW": 0.32, "ωB97M-V": 0.33}, "log10_rate_constant_per_second": {"r²SCAN+rVV10": [12.1, 12.8, "at once"], "rev-vdW-DF2": ["at once", "at once", "at once"], "optB88-vdW": [12.2, 13.0, "at once"], "HSE06-D3(BJ)": [13.0, "at once", "at once"], "ωB97M-V": [12.1, 12.8, "at once"]}}, "log10_chance_that_a_colliding_molecule_reacts_before_it_leaves": {"r²SCAN+rVV10": [-6.2, -5.8, -5.5], "rev-vdW-DF2": [-8.1, -7.3, -6.7], "optB88-vdW": [-5.7, -5.4, -5.2], "HSE06-D3(BJ)": [-6.0, -5.6, -5.4], "ωB97M-V": [-6.0, -5.6, -5.4], "spread": [2.4, 1.9, 1.5]}, "log10_rate_per_site_per_second": {"r²SCAN+rVV10": [-2.0, -1.6, -1.4], "rev-vdW-DF2": [-3.9, -3.1, -2.6], "optB88-vdW": [-1.4, -1.2, -1.1], "HSE06-D3(BJ)": [-1.8, -1.5, -1.3], "ωB97M-V": [-1.7, -1.5, -1.3], "spread": [2.5, 1.9, 1.5]}}]}}, "on_the_layer_with_one_molecule_missing": {"the_layer_alone": {"room_above_the_roomiest_site_Å": 4.8, "gap_eV": {"r²SCAN+rVV10": 3.89, "HSE06-D3(BJ)": 4.8}, "band_edges_from_the_vacuum_eV": {"r²SCAN+rVV10": {"highest_filled": -6.6, "lowest_empty": -2.71}, "HSE06-D3(BJ)": {"highest_filled": -7.12, "lowest_empty": -2.31}}, "dipole_e_Å": 0.27}, "binding": {"value": {"quantity": "adsorption energy of the whole precursor, which is negative where it binds", "eV": {"r²SCAN+rVV10": -0.97, "HSE06-D3(BJ)": -1.0, "optB88-vdW": -0.96, "rev-vdW-DF2": -0.78, "ωB97M-V": -0.98, "r²SCAN+rVV10 in VASP": -0.98}, "agreement": "The slab's 5 methods with dispersion agree on the sign, and span 0.22 eV, or 23% of r²SCAN+rVV10's value."}, "held_by": "bonding of its Mo to the face's O", "shortest_distances_Å": {"its Mo to the face's O": 2.35}, "height_of_its_Mo_above_the_undisturbed_layer's_highest_heavy_atom_Å": -0.9, "bader_charge_of_the_bound_molecule_e": -0.06}, "reactions": [{"sort": "exchange of its Cl with the face's O–H", "equation": "O–H* + MoO₂Cl₂ → O–MoO₂Cl* + HCl", "outcome": "DFT converged a saddle, which in the learned potential leads from the whole precursor to the products. On the way in between the inhibitors, the potential found no hump that lay above both its own top of the reaction and a level 1.1 eV under the gas.", "values": [{"quantity": "energy of the saddle, from the layer and the gas apart", "eV": {"r²SCAN+rVV10": -0.41, "HSE06-D3(BJ)": -0.39, "optB88-vdW": -0.4, "rev-vdW-DF2": -0.21, "ωB97M-V": -0.31, "r²SCAN+rVV10 in VASP": -0.42}, "agreement": "The slab's 5 methods with dispersion agree on the sign, and span 0.20 eV, or 49% of r²SCAN+rVV10's value."}, {"quantity": "barrier, from the bound precursor to the saddle", "eV": {"r²SCAN+rVV10": 0.56, "HSE06-D3(BJ)": 0.61, "optB88-vdW": 0.57, "rev-vdW-DF2": 0.57, "ωB97M-V": 0.67, "r²SCAN+rVV10 in VASP": 0.56}, "agreement": "The slab's 5 methods with dispersion span 0.11 eV, or 20% of r²SCAN+rVV10's value."}, {"quantity": "reaction energy with all the products on the surface, from the layer and the gas apart", "eV": {"r²SCAN+rVV10": -0.74, "HSE06-D3(BJ)": -0.85, "optB88-vdW": -0.85, "rev-vdW-DF2": -0.61, "ωB97M-V": -0.77, "r²SCAN+rVV10 in VASP": -0.75}, "agreement": "The slab's 5 methods with dispersion agree on the sign, and span 0.24 eV, or 32% of r²SCAN+rVV10's value."}, {"quantity": "reaction energy with its last product in the gas, from the layer and the gas apart", "eV": {"r²SCAN+rVV10": -0.33, "HSE06-D3(BJ)": -0.39, "optB88-vdW": -0.35, "rev-vdW-DF2": -0.21, "ωB97M-V": -0.37, "r²SCAN+rVV10 in VASP": -0.34}, "agreement": "The slab's 5 methods with dispersion agree on the sign, and span 0.18 eV, or 55% of r²SCAN+rVV10's value."}], "states": [{"state": "the reaction's top", "energy_eV": -0.41, "lengths_Å": {"H97–Cl135": 1.49, "Mo132–O96": 2.04, "O96–H97": 1.27, "Mo132–Cl135": 2.78}, "height_of_its_Mo_above_the_undisturbed_layer's_highest_heavy_atom_Å": -1.9, "bonded_neighbours_Å": {"O96": "Si74 1.63, Mo132 2.04", "H97": "Cl135 1.49", "Mo132": "O134 1.67, O133 1.70, O96 2.04, O94 2.35, Cl136 2.28, Cl135 2.78", "Cl135": "H97 1.49, Mo132 2.78"}, "bader_charges_e": {"O96": -1.42, "H97": 0.52, "Mo132": 2.62, "Cl135": -0.56}, "gap_eV": {"r²SCAN+rVV10": 2.71, "HSE06-D3(BJ)": 3.6}, "dipole_e_Å": -0.21}, {"state": "the products on the surface", "energy_eV": -0.74, "lengths_Å": {"H97–Cl135": 1.3, "Mo132–O96": 1.88, "O96–H97": 4.32, "Mo132–Cl135": 4.68}, "height_of_its_Mo_above_the_undisturbed_layer's_highest_heavy_atom_Å": -1.9, "bonded_neighbours_Å": {"O96": "Si74 1.62, Mo132 1.88", "H97": "Cl135 1.30", "Mo132": "O134 1.68, O133 1.70, O96 1.88, O94 2.40, Cl136 2.29", "Cl135": "H97 1.30"}, "bader_charges_e": {"O96": -1.37, "H97": 0.37, "Mo132": 2.64, "Cl135": -0.4}, "gap_eV": {"r²SCAN+rVV10": 3.19, "HSE06-D3(BJ)": 4.03}, "dipole_e_Å": -0.13}, {"state": "the surface without what leaves", "energy_eV": -0.33, "lengths_Å": {"Mo132–O96": 1.89}, "height_of_its_Mo_above_the_undisturbed_layer's_highest_heavy_atom_Å": -1.9, "bonded_neighbours_Å": {"O96": "Si74 1.62, Mo132 1.89", "Mo132": "O134 1.68, O133 1.70, O96 1.89, O94 2.39, Cl136 2.29"}, "bader_charges_e": {"O96": -1.38, "Mo132": 2.64}, "gap_eV": {"r²SCAN+rVV10": 3.21, "HSE06-D3(BJ)": 4.06}, "dipole_e_Å": -0.11}], "positions_Å": {"the reaction's top": "Si74 7.37 1.80 14.83; O94 7.91 4.97 15.38; O96 7.15 2.64 16.22; H97 6.12 3.25 16.64; Mo132 8.30 3.83 17.40; O133 9.80 3.37 16.77; O134 8.18 2.97 18.83; Cl135 5.56 4.33 17.50; Cl136 8.66 5.95 18.15"}}, {"sort": "an attack at the O that anchors the inhibitor, with a ligand going to the face's Si", "equation": "[C₁₁H₁₉O₂]* + MoO₂Cl₂ → Cl* + [C₁₁H₁₉O₂]MoO₂Cl*", "outcome": "Its products didn't keep their bonds as DFT relaxed them."}], "rates": {"celsius": [250, 400, 550], "gas_pressure_Pa": 10, "log10_collisions_with_a_site_per_second": [4.2, 4.2, 4.1], "the_whole_molecule": {"vibrations": "estimated", "entropy_of_adsorption_J_per_mol_K_at_400_C_and_1_bar": -190, "desorption": {"log10_prefactor_per_second_at_400_C": 17.9, "arrhenius_activation_energy_eV_at_400_C": {"r²SCAN+rVV10": 0.97, "rev-vdW-DF2": 0.78, "optB88-vdW": 0.96, "HSE06-D3(BJ)": 1.0, "ωB97M-V": 0.98}, "log10_rate_constant_per_second": {"r²SCAN+rVV10": [8.5, 10.6, 11.9], "rev-vdW-DF2": [10.3, 12.0, 13.1], "optB88-vdW": [8.6, 10.7, 12.0], "HSE06-D3(BJ)": [8.2, 10.4, 11.8], "ωB97M-V": [8.4, 10.6, 11.9], "spread": [2.1, 1.6, 1.3]}}, "log10_share_of_sites_taken_if_it_did_not_react": {"r²SCAN+rVV10": [-4.3, -6.5, -7.8], "rev-vdW-DF2": [-6.1, -7.9, -9.0], "optB88-vdW": [-4.4, -6.5, -7.9], "HSE06-D3(BJ)": [-4.0, -6.3, -7.6], "ωB97M-V": [-4.2, -6.4, -7.8], "spread": [2.1, 1.6, 1.4]}}, "reactions": [{"equation": "O–H* + MoO₂Cl₂ → O–MoO₂Cl* + HCl", "vibrations": "calculated and estimated", "over_its_transition_state_from_the_bound_molecule": {"log10_prefactor_per_second_at_400_C": 13.2, "arrhenius_activation_energy_eV_at_400_C": {"r²SCAN+rVV10": 0.57, "rev-vdW-DF2": 0.57, "optB88-vdW": 0.57, "HSE06-D3(BJ)": 0.62, "ωB97M-V": 0.67}, "log10_rate_constant_per_second": {"r²SCAN+rVV10": [7.8, 9.0, 9.8], "rev-vdW-DF2": [7.7, 8.9, 9.7], "optB88-vdW": [7.7, 8.9, 9.7], "HSE06-D3(BJ)": [7.3, 8.6, 9.4], "ωB97M-V": [6.7, 8.2, 9.1], "spread": [1.1, 0.8, 0.7]}}, "log10_reverse_rate_constant_per_second": {"r²SCAN+rVV10": [9.6, 10.4, 10.9], "rev-vdW-DF2": [9.0, 9.9, 10.5], "optB88-vdW": [8.4, 9.5, 10.2], "HSE06-D3(BJ)": [8.4, 9.4, 10.1], "ωB97M-V": [8.4, 9.4, 10.1], "spread": [1.2, 1.0, 0.8]}, "desorption_of_its_by_product": {"log10_prefactor_per_second_at_400_C": 15.6, "arrhenius_activation_energy_eV_at_400_C": {"r²SCAN+rVV10": 0.4, "rev-vdW-DF2": 0.39, "optB88-vdW": 0.48, "HSE06-D3(BJ)": 0.44, "ωB97M-V": 0.38}, "log10_rate_constant_per_second": {"r²SCAN+rVV10": [11.8, 12.7, 13.2], "rev-vdW-DF2": [11.9, 12.8, "at once"], "optB88-vdW": [11.0, 12.0, 12.7], "HSE06-D3(BJ)": [11.4, 12.4, 12.9], "ωB97M-V": [12.0, 12.8, "at once"], "spread": [1.0, 0.8, null]}}, "log10_chance_that_a_colliding_molecule_reacts_before_it_leaves": {"r²SCAN+rVV10": [-0.8, -1.7, -2.2], "rev-vdW-DF2": [-2.6, -3.1, -3.4], "optB88-vdW": [-0.9, -1.7, -2.2], "HSE06-D3(BJ)": [-1.0, -1.8, -2.3], "ωB97M-V": [-1.7, -2.4, -2.8], "spread": [1.8, 1.4, 1.2]}, "log10_rate_per_site_per_second": {"r²SCAN+rVV10": [3.4, 2.5, 1.9], "rev-vdW-DF2": [1.6, 1.1, 0.7], "optB88-vdW": [3.3, 2.4, 1.9], "HSE06-D3(BJ)": [3.2, 2.3, 1.8], "ωB97M-V": [2.5, 1.8, 1.3], "spread": [1.8, 1.4, 1.2]}}]}}, "run_times": ["annealing of the layer with the learned potential PET-MAD and D3(BJ), 2 runs (131 to 161 atoms): 263 to 1,210 s each on 16 vCPUs (Intel Xeon).", "search for the precursor's poses on the layer with the learned potential PET-MAD and D3(BJ), 2 runs (136 to 166 atoms): 577 to 871 s each on 16 vCPUs (Intel Xeon).", "search for the precursor's reaction in the layer with the learned potential PET-MAD and D3(BJ), 4 runs (136 to 166 atoms): 2,396 to 4,273 s each on 16 vCPUs (AMD EPYC, Intel Xeon).", "r²SCAN+rVV10 relaxation of a molecule in our DFT code, with the learned potential PET-MAD choosing the steps, 2 runs (2 to 5 atoms): 15 to 22 s each on 8 vCPUs (AMD EPYC).", "r²SCAN+rVV10 single point of a molecule in our DFT code, with a search for lower electronic states, 2 runs (2 to 5 atoms): 16 to 33 s each on 8 vCPUs (AMD EPYC).", "r²SCAN+rVV10 relaxation in our DFT code, with the learned potential PET-MAD choosing the steps, 18 runs (131 to 166 atoms): 21 to 606 s each on 16 vCPUs (AMD EPYC, Intel Xeon).", "anneals by molecular dynamics, and relaxations with a learned potential, and not DFT, 4 runs (136 to 166 atoms): 165 to 208 s each on one shared H100.", "r²SCAN+rVV10 single point in our DFT code, with a search for lower electronic states, 10 runs (131 to 166 atoms): 54 to 358 s each on 16 vCPUs (AMD EPYC, Intel Xeon).", "r²SCAN+rVV10 search for a saddle in our DFT code, with the learned potential PET-MAD choosing the steps, 4 runs (136 to 166 atoms): 75 to 194 s each on 16 vCPUs (AMD EPYC, Intel Xeon).", "rev-vdW-DF2 single point in our DFT code, with a search for lower electronic states, 2 runs (131 to 161 atoms): 93 to 148 s each on 16 vCPUs (AMD EPYC, Intel Xeon).", "optB88-vdW single point in our DFT code, with a search for lower electronic states, 2 runs (131 to 161 atoms): 94 to 116 s each on 16 vCPUs (AMD EPYC, Intel Xeon).", "HSE06-D3(BJ) single point in our DFT code, with a search for lower electronic states (161 atoms): 243 s on 16 vCPUs (AMD EPYC).", "ωB97M-V single point in our DFT code, with a search for lower electronic states (161 atoms): 35 s on one H100.", "rev-vdW-DF2 single point of a molecule in our DFT code, with a search for lower electronic states, 2 runs (2 to 5 atoms): 15 to 16 s each on 8 vCPUs (AMD EPYC).", "optB88-vdW single point of a molecule in our DFT code, with a search for lower electronic states, 2 runs (2 to 5 atoms): 11 to 15 s each on 8 vCPUs (AMD EPYC).", "HSE06-D3(BJ) single point of a molecule in our DFT code, with a search for lower electronic states, 2 runs (2 to 5 atoms): 14 to 23 s each on 8 vCPUs (AMD EPYC).", "ωB97M-V single point of a molecule in our DFT code, with a search for lower electronic states, 2 runs (2 to 5 atoms): 35 to 38 s each on 8 vCPUs (AMD EPYC).", "rev-vdW-DF2 single points on 4 structures in our DFT code, with a search for lower electronic states, 2 runs (136 to 166 atoms): 160 to 530 s each on 16 vCPUs (AMD EPYC, Intel Xeon).", "optB88-vdW single points on 4 structures in our DFT code, with a search for lower electronic states, 2 runs (136 to 166 atoms): 173 to 472 s each on 16 vCPUs (AMD EPYC, Intel Xeon).", "HSE06-D3(BJ) single points on 4 structures in our DFT code, with a search for lower electronic states, 2 runs (136 to 166 atoms): 59 s each on one H100.", "ωB97M-V single points on 4 structures in our DFT code, with a search for lower electronic states (166 atoms): 133 s on one H100.", "r²SCAN+rVV10 force constants by finite differences in our DFT code, 4 runs (131 to 166 atoms): 192 to 1,478 s each on 16 vCPUs (AMD EPYC, Intel Xeon).", "r²SCAN+rVV10 force constants by finite differences in our DFT code (5 atoms): 143 s on 8 vCPUs (AMD EPYC).", "HSE06-D3(BJ) single point in our DFT code, with a search for lower electronic states (131 atoms): 15 s on one H100.", "ωB97M-V single point in our DFT code, with a search for lower electronic states (131 atoms): 1,128 s on 16 vCPUs (AMD EPYC).", "ωB97M-V single points on 4 structures in our DFT code, with a search for lower electronic states (136 atoms): 3,401 s on 16 vCPUs (AMD EPYC)."]}